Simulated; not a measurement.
{"formula": "CsGdHgSe3", "space_group": "Cmcm", "property": "relaxed structure and ground state", "method": {"name": "vdW-DF-cx", "program": "VASP 6.6.1", "in_general": "The crystal is relaxed with density functional theory in VASP, a plane-wave PAW code, using vdW-DF-cx, a nonlocal van der Waals functional, with spin. DFT starts from a learned potential's guess (PET-MAD or PET-OMat) where that lies near the starting structure, and from the starting structure too where the guess goes far. A few collinear magnetic orders are tried wherever a moment survives, and the relaxation keeps the starting symmetry unless such an order lowers it. All this is at 0 K, for perfectly ordered crystals, without zero-point energy, spin–orbit coupling or a Hubbard U. VASP gives the energies, forces and stresses, and our own optimiser moves the atoms and the cell, with the stress corrected for the finite cutoff."}, "values": {"volume_Å3_per_atom": 30.8, "density_g_per_cm3": 6.54, "formation_energy_eV_per_atom": -1.282, "band_gap_eV": 1.33, "least_direct_gap_eV": 1.33, "magnetic_order": "antiferromagnetic", "net_spin_moment_μB_per_formula_unit": 0.0, "largest_atomic_spin_moment_μB": 6.88}, "structure": {"cell": {"a": 4.254, "b": 15.776, "c": 11.015}, "sites": [["Cs", "4c", 0, 0.2543, 0.25], ["Gd", "4a", 0, 0, 0], ["Hg", "4c", 0, 0.5454, 0.25], ["Se", "4c", 0, 0.9365, 0.25], ["Se", "8f", 0, 0.3764, 0.5412]], "relaxed_in": "vdW-DF-cx", "starting_structure": "a measured one from the Crystallography Open Database", "before_relaxation": {"space_group": "Cmcm", "cell": {"a": 4.276, "b": 15.877, "c": 11.114}, "sites": [["Cs", "4c", 0, 0.2566, 0.25], ["Gd", "4a", 0, 0, 0], ["Hg", "4c", 0, 0.546, 0.25], ["Se", "4c", 0, 0.9392, 0.25], ["Se", "8f", 0, 0.3772, 0.544]]}}, "measured": ["Measured at 153 K: a = 4.276 Å, b = 15.877 Å and c = 11.114 Å (Mitchell et al., Inorganic Chemistry, 2003; COD 4313801). The relaxed volume is 2.0% smaller. In the measured cell, the relaxed fractional coordinates put every atom within 0.05 Å of its measured place."], "notes_on_the_results": {"notes": ["Relaxed CsGdHgSe₃: space group Cmcm, 12 atoms in the primitive cell, 30.80 Å³ per atom, 6.54 g/cm³", "Neighbours: Cs has 8 Se (2 at 3.58, 2 at 3.74 and 4 at 3.75 Å). Gd has 6 Se (4 at 2.92 and 2 at 2.93 Å) [GdSe₆ octahedron, angles 85 to 95°]. Hg has 4 Se (2 at 2.61 and 2 at 2.73 Å) [HgSe₄ tetrahedron, angles 102 to 124°]. Se1 has 2 Hg at 2.73 Å, 2 Gd at 2.93 Å and 2 Cs at 3.58 Å. Se2 has 1 Hg at 2.61 Å, 2 Gd at 2.92 Å and 3 Cs (1 at 3.74 and 2 at 3.75 Å). The shortest Gd–Hg distance is 3.55 Å and Cs–Hg 3.92 Å.", "Formation energy: −1.282 eV per atom, from bcc Cs (space group Im-3m), hcp Gd (space group P6_3/mmc, antiferromagnetic in vdW-DF-cx, unlike the real metal), β-Hg (space group I4/mmm; vdW-DF-cx puts this form 13 meV per atom lower than α-Hg) and trigonal Se (space group P3_121).", "Magnetism: antiferromagnetic, with no net moment. Spins are opposed in all of the Gd–Gd pairs at 4.25 Å and in all at 5.51 Å. The spins form alternating (112) layers, 3.3 Å apart. The pairs that Se bridges at over 140° are Gd–Se–Gd at 5.51 Å (140°), all opposed. The moments within atomic spheres, whose radii are about 0.4 of each atom's shortest bond and so grow with it, are Gd ±6.88 μB.", "This is the lowest state found from nine collinear starts. On the structure relaxed from parallel spins, rougher runs with fewer k-points give the states these energies in meV per Gd, by the share of Gd–Gd pairs that are opposed: this order (all at 4.25 Å, all at 5.51 Å and half at 8.17 Å), −5.2; all at 4.25 Å, half at 5.51 Å and half at 8.17 Å, −4.5; all at 4.25 Å, none at 5.51 Å and half at 8.17 Å, −3.5; none at 4.25 Å, all at 5.51 Å and all at 8.17 Å, −2.1; parallel, 0. With the full k-points, and relaxed only where that promised a gain, this state lies 4.5 meV per Gd below parallel spins. Relaxing this order promised next to no gain, so its structure is the one to which the parallel start relaxed. The list leaves out further states, from −2.0 up.", "Band gap (vdW-DF-cx): 1.33 eV, direct. That is in the zone of the magnetic cell, which is twice as large as the crystal's primitive cell and folds its bands."]}, "run_times": {"this_calculation": ["VASP, vdW-DF-cx single point, 8 runs (12 atoms, spin-polarised): from 92 s (24 k-points, light settings) to 7.6 min (80 k-points) on 16 vCPUs, summing to 26 min.", "VASP, vdW-DF-cx single point, 8 runs (24 atoms, spin-polarised): from 4.2 min (12 k-points, light settings) to 31 min (10 k-points, light settings) on 32 vCPUs, summing to 88 min.", "The learned potential PET-OMat, finite-difference Hessian to precondition DFT's relaxation (12 atoms): 10 s on 4 vCPUs (AMD EPYC).", "VASP, vdW-DF-cx relaxation (12 atoms, 20 k-points, spin-polarised, 4 steps): 7.7 min on 16 vCPUs (AMD EPYC).", "VASP, vdW-DF-cx single point with band energies (24 atoms, 40 k-points, bands at 75 k-points, spin-polarised): 28 min on 32 vCPUs (AMD EPYC).", "Together these used 71 vCPU-hours."]}}